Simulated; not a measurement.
{"formula": "TlPbI3", "space_group": "Cmcm", "property": "relaxed structure and ground state", "method": {"name": "HSEsol", "program": "dft", "in_general": "The crystal is relaxed with density functional theory in a plane-wave PAW code, using HSEsol, a hybrid of PBEsol with a quarter of exact exchange at short range, with spin. DFT starts from a learned potential's guess (PET-MAD or PET-OMat) where that lies near the starting structure, and from the starting structure too where the guess goes far. A few collinear magnetic orders are tried wherever a moment survives, and the relaxation keeps the starting symmetry unless such an order lowers it. All this is at 0 K, for perfectly ordered crystals, without zero-point energy, spin–orbit coupling, a Hubbard U or long-range dispersion forces. Here r²SCAN relaxes each crystal first and searches its magnetic orders. HSEsol then relaxes it again on a coarser k-mesh, and its energy is corrected to the usual mesh by the change that r²SCAN shows between the two. In HSE06, where we tested it, that leaves an error of about 2 meV per atom in an insulator, and up to 20 in a metal. Where both functionals give a crystal no moments and a gap of over 0.15 eV, and r²SCAN shows that the coarser mesh displaces its structure, that is corrected in the same way.", "caveats": ["Spin–orbit coupling, which is left out, may narrow this gap. In our tests on 186 insulators with lead, pooled over methods from PBE and r²SCAN to hybrids and G₀W₀, it took 0.3 eV off the gap in the median, and up to 1.4.", "HSEsol keeps HSE06's screening length, which HSE06's authors chose partly by its agreement with 13 solids' measured band gaps, and this crystal may have been among them."]}, "values": {"volume_Å3_per_atom": 40.16, "density_g_per_cm3": 6.55, "formation_energy_eV_per_atom": -0.69, "band_gap_eV": 2.68, "least_direct_gap_eV": 2.7, "magnetic_order": "none"}, "structure": {"cell": {"a": 4.589, "b": 14.992, "c": 11.674}, "sites": [["Tl", "4c", 0, 0.2469, 0.25], ["Pb", "4a", 0, 0, 0], ["I", "4c", 0, 0.9163, 0.25], ["I", "8f", 0, 0.3579, 0.5589]], "relaxed_in": "HSEsol", "starting_structure": "a measured one from the Crystallography Open Database", "before_relaxation": {"space_group": "Cmcm", "cell": {"a": 4.625, "b": 14.885, "c": 11.857}, "sites": [["Tl", "4c", 0, 0.2489, 0.25], ["Pb", "4a", 0, 0, 0], ["I", "4c", 0, 0.9224, 0.25], ["I", "8f", 0, 0.3564, 0.5565]]}}, "measured": ["Measured at an unlisted temperature: a = 4.625 Å, b = 14.885 Å and c = 11.857 Å (Zeitschrift für Naturforschung B 32, 975, 1977; COD 7221381). The relaxed volume is 1.6% smaller. In the measured cell, the relaxed fractional coordinates put every atom within 0.10 Å of its measured place."], "notes_on_the_results": {"notes": ["Relaxed TlPbI₃: space group Cmcm, 10 atoms in the primitive cell, 40.16 Å³ per atom, 6.55 g/cm³", "Neighbours: Tl has 8 I (2 at 3.42, 4 at 3.57 and 2 at 3.97 Å). Pb has 6 I (2 at 3.18 and 4 at 3.21 Å) [PbI₆ octahedron, angles 86 to 94°]. I1 has 2 Pb at 3.18 Å and 2 Tl at 3.42 Å. I2 has 2 Pb at 3.21 Å (91° apart) and 3 Tl (2 at 3.57 and 1 at 3.97 Å).", "Formation energy: −0.690 eV per atom, from hcp Tl (space group P6_3/mmc), fcc Pb (space group Fm-3m) and solid I₂ (space group Cmce).", "Magnetism: no moments.", "r²SCAN had relaxed the crystal to 42.23 Å³ per atom.", "Band gap (HSEsol): 2.68 eV, indirect, from a point near k = (0.19, 0, 0) to the zone-boundary point k = (0, 1, 0). The least direct gap is 2.70 eV, at the zone-boundary point k = (0, 1, 0). Spin–orbit coupling, which is left out, may narrow this gap. In our tests on 186 insulators with lead, pooled over methods from PBE and r²SCAN to hybrids and G₀W₀, it took 0.3 eV off the gap in the median, and up to 1.4. On this structure r²SCAN's gap is 2.49 eV, and direct. Here k is in the reciprocal axes of the conventional cell."]}, "run_times": {"this_calculation": ["r²SCAN single point, 3 runs (10 atoms): from 12 s (12 k-points) to 28 s (96 k-points) on 4 vCPUs (AMD EPYC), summing to 55 s.", "r²SCAN relaxation (10 atoms, 24 k-points, 5 steps): 39 s on 4 vCPUs (AMD EPYC).", "r²SCAN relaxation (10 atoms, 96 k-points, 2 steps): 6 s on 16 vCPUs (AMD EPYC).", "HSEsol relaxation (10 atoms, 12 k-points, 6 steps): 3.3 min on 16 vCPUs (AMD EPYC).", "r²SCAN single point with band energies, 2 runs (10 atoms, 24 k-points): 15 s (bands at 4 k-points) and 38 s (bands at 49 k-points) on 4 vCPUs (AMD EPYC).", "HSEsol single point with band energies (10 atoms, 24 k-points, bands at 2 k-points): 1.7 min on 16 vCPUs (AMD EPYC).", "Together these used 91 vCPU-minutes."]}}